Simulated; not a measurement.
{"material": "amorphous SiO₂/largely crystalline HfO₂ with an oxide layer of 50% Lu and 50% Nb", "family": "dipole layers between amorphous silica and largely crystalline hafnia", "design": {"dopant": "Nb", "codopant": "Lu", "share": 50}, "added_cations_1e14_per_cm2": {"Lu": 3.63, "Nb": 3.63}, "method": "Learned potentials made this structure. NEP89 quenched the two films, and PET-MAD relaxed them, and then, with every mass set to 25 u, melted the middle of the stack at 5000 K, held it at 3200 K for 4.5 ps, cooled it to 1400 K in 9 ps and then to 100 K, and relaxed it. r²SCAN at 500 eV (PAW, Γ point, dipole correction) then relaxed it for up to 12 steps, towards 0.12 eV/Å. Atoms tagged 0 stayed where the potentials put them, and those tagged 2 moved as one body. The undoped stacks' and crystalline oxides' values were calculated beforehand in the DFT code, with the same PAW files. A threshold shift is the vacuum step of a blank, which is the same stack with a layer of HfO₂, less this stack's.", "check_against_measurements": "This method missed its check: for six elements, differences between mean shifts were 0.32 V off, where 0.25 was allowed and predicting no change gives 0.44. That supports a large change's direction, and not its size. The other quantities are unchecked. No measured shift was compared for Lu. No measured shift was compared for Nb.", "limits": "There is no silicon channel, gate metal or fixed charge, and the layer was put at the interface by hand. The potentials have no explicit long-range electrostatics. PET-MAD's energies favour large dipoles more than r²SCAN's do, so it probably exaggerates differences between layers. The slab's free faces can set its gap. The melt's height is fixed by an assumed volume for each oxide, which the added thickness mostly repeats.", "note": "This is one small glass. Its step scatters from glass to glass by 0.6 to 1.2 V, depending on the layer, so only the mean of many is a prediction. A state's shares are as the DFT code divides it among the atoms, and another division would give other shares.", "zero_of_the_shifts": "The blank only adds HfO₂ to HfO₂, which should shift nothing, yet its vacuum step lies 0.26 ± 0.05 V from that of the stack with no layer, for an unknown cause. So the zero of these shifts is unsure by about that much, and those from the blank were mostly more negative than the measured ones.", "threshold_shift_of_all_cells_V": {"mean": 0.104, "standard_error": 0.074, "cells": 128, "mean_from_the_stack_with_no_layer": 0.369}, "r2SCAN": {"vacuum_step_hafnia_less_silica_eV": -2.38, "slab_gap_eV": 3.047, "highest_filled_state_shares": {"O": 0.95, "Si": 0.03, "Hf": 0.01, "Lu": 0.01, "Nb": 0.0}, "lowest_empty_state_shares": {"O": 0.31, "Si": 0.0, "Hf": 0.06, "Lu": 0.0, "Nb": 0.63}, "threshold_shift_V": 0.757, "largest_force_left_eV_per_angstrom": 0.103, "dopants": {"Lu": {"effective_coordination_number": 5.39, "oxygen_bond_angstrom": 2.209, "share_of_its_oxygens_on_Si": 0.26, "share_of_its_oxygens_on_Hf": 0.63}, "Nb": {"effective_coordination_number": 4.16, "oxygen_bond_angstrom": 1.899, "share_of_its_oxygens_on_Si": 0.11, "share_of_its_oxygens_on_Hf": 0.78}}, "Si_O_Si_bridges": 42, "oxygens_on_one_Si": 12, "O_O_bonds": 0}, "structure_from_the_learned_potentials": {"cell_angstrom": [10.5, 10.5, 29.0], "elements": "O Si O Si O O O Si Si Si Si O O O O O O O Si O O O O O O O O Si Si O O O Si Si Si Si O O O O O Si O Si Si O O Si O O O Si Si Si O O Si O O O O O O O O O O Si Si O O Si O O O O Hf O Hf O Hf O O O O O O O Hf O O O O Hf O Hf Hf Hf Hf Hf O O O O O O O O Hf Hf O O O O O O O O Hf Hf O O Hf O Hf O O Hf O Hf O Hf O O Hf O Hf O Hf Hf O Hf O O O Lu Nb O O O O O Lu Nb Nb O Lu Nb O O O Lu O O O O O O", "tags": "111000110111011110001100110111010010110011110001111000000001000001000001122112111111121221121221221122221211112111222112122222222112112122121122111111111111111111111111", "positions_angstrom": [[10.215, 3.162, 10.454], [3.177, 1.899, 11.787], [6.337, 2.537, 9.639], [8.991, 2.382, 6.13], [5.299, 9.043, 7.029], [9.316, 6.219, 5.044], [1.893, 2.692, 12.327], [9.62, 1.706, 10.879], [4.609, 7.704, 7.612], [9.702, 5.772, 12.791], [6.06, 2.658, 11.262], [1.909, 9.76, 9.58], [9.418, 9.768, 7.391], [8.808, 9.713, 13.507], [7.249, 5.377, 9.667], [3.112, 6.858, 11.043], [4.273, 5.18, 9.375], [3.86, 3.095, 7.917], [1.38, 1.75, 6.489], [6.755, 5.609, 5.036], [0.33, 1.048, 14.422], [4.75, 7.716, 9.208], [10.026, 8.776, 5.043], [5.055, 3.831, 5.777], [6.814, 3.987, 11.811], [8.56, 1.205, 9.785], [8.08, 2.36, 7.484], [4.449, 6.532, 10.285], [0.363, 4.617, 10.128], [8.308, 6.152, 12.022], [10.437, 7.407, 7.242], [6.648, 1.334, 11.954], [5.292, 5.45, 5.71], [2.692, 6.386, 6.061], [2.544, 0.66, 9.101], [8.342, 5.941, 8.67], [5.67, 6.374, 11.366], [9.819, 5.502, 9.27], [0.071, 2.704, 6.402], [8.96, 0.892, 5.425], [1.808, 4.386, 9.444], [1.568, 4.04, 16.149], [0.447, 5.469, 11.594], [0.713, 9.517, 10.627], [9.948, 10.167, 5.893], [8.339, 5.241, 7.229], [8.464, 3.611, 5.211], [7.386, 1.634, 8.772], [0.205, 0.519, 10.94], [1.091, 8.846, 12.051], [3.41, 0.465, 12.504], [4.161, 2.634, 6.395], [5.199, 0.071, 7.544], [8.218, 5.172, 5.61], [0.951, 0.298, 5.891], [2.693, 2.35, 5.723], [10.4, 7.28, 5.611], [2.547, 5.174, 7.154], [3.906, 0.121, 8.522], [10.173, 8.634, 9.733], [8.208, 7.57, 8.51], [5.4, 6.366, 7.077], [3.919, 6.022, 5.027], [6.625, 0.3, 8.252], [1.715, 1.569, 8.052], [2.837, 1.696, 10.244], [4.995, 1.237, 6.418], [9.597, 8.398, 8.241], [3.162, 4.442, 8.482], [3.12, 7.67, 6.955], [1.366, 6.71, 5.209], [7.022, 5.49, 11.273], [7.615, 8.212, 18.234], [1.687, 9.774, 23.969], [1.688, 6.276, 23.973], [5.979, 10.134, 13.921], [3.892, 4.497, 19.936], [1.686, 2.773, 23.97], [1.093, 9.65, 18.234], [5.205, 6.321, 20.284], [9.06, 0.993, 19.852], [2.727, 2.81, 19.883], [3.147, 6.149, 14.268], [2.713, 6.198, 19.768], [9.588, 4.381, 13.556], [4.092, 4.526, 21.96], [4.768, 6.726, 16.429], [9.342, 4.532, 21.959], [2.838, 8.025, 23.545], [5.254, 2.866, 20.277], [10.412, 9.736, 20.151], [9.346, 8.024, 21.96], [2.631, 9.71, 19.902], [2.834, 1.024, 23.542], [6.613, 1.027, 22.156], [1.121, 6.399, 18.55], [0.252, 9.774, 22.44], [5.503, 6.276, 22.444], [3.794, 8.049, 19.794], [9.06, 8.012, 19.853], [9.339, 1.03, 21.957], [1.367, 4.526, 22.155], [9.378, 9.778, 23.908], [9.376, 2.778, 23.909], [2.436, 8.012, 17.899], [9.38, 6.276, 23.915], [4.446, 10.276, 16.297], [10.453, 6.43, 20.306], [0.361, 2.802, 13.486], [6.403, 6.35, 18.562], [6.617, 4.527, 22.154], [0.297, 3.028, 16.608], [7.795, 9.776, 20.246], [5.079, 4.648, 18.383], [4.088, 1.025, 21.959], [6.939, 6.275, 23.972], [4.129, 9.777, 23.917], [0.361, 9.77, 16.357], [4.043, 10.257, 14.239], [8.084, 1.026, 23.541], [10.476, 2.59, 20.291], [4.129, 6.273, 23.913], [8.088, 8.025, 23.544], [1.372, 8.025, 22.154], [2.835, 4.523, 23.544], [6.936, 2.778, 23.971], [6.619, 8.024, 22.155], [5.499, 2.777, 22.443], [6.938, 9.774, 23.97], [3.76, 0.925, 19.89], [5.215, 0.94, 18.523], [5.5, 9.775, 22.444], [2.517, 0.932, 18.066], [5.181, 9.791, 20.353], [0.249, 2.776, 22.44], [7.918, 2.641, 19.751], [8.086, 4.526, 23.543], [1.363, 1.025, 22.153], [1.161, 2.622, 18.557], [0.251, 6.277, 22.444], [7.973, 1.499, 15.008], [6.359, 3.003, 18.449], [4.094, 8.031, 21.962], [4.126, 2.775, 23.912], [10.407, 6.99, 13.607], [1.933, 6.869, 12.639], [4.005, 1.544, 16.649], [1.719, 5.683, 16.612], [5.555, 2.564, 16.642], [5.231, 8.223, 18.459], [9.16, 1.864, 12.421], [4.521, 2.816, 11.733], [9.069, 4.524, 19.787], [6.56, 9.773, 18.785], [7.585, 0.584, 13.484], [7.77, 0.596, 18.064], [0.291, 9.342, 14.097], [3.154, 7.049, 15.812], [7.549, 4.65, 18.094], [1.602, 3.965, 14.589], [2.72, 8.684, 14.634], [9.691, 1.128, 16.22], [2.706, 3.333, 17.116], [0.432, 4.532, 18.628], [3.459, 1.599, 14.9], [7.846, 6.37, 19.968], [10.359, 7.942, 18.275], [10.414, 1.002, 18.304]]}, "structure_after_r2SCAN": {"cell_angstrom": [10.5, 10.5, 29.0], "elements": "O Si O Si O O O Si Si Si Si O O O O O O O Si O O O O O O O O Si Si O O O Si Si Si Si O O O O O Si O Si Si O O Si O O O Si Si Si O O Si O O O O O O O O O O Si Si O O Si O O O O Hf O Hf O Hf O O O O O O O Hf O O O O Hf O Hf Hf Hf Hf Hf O O O O O O O O Hf Hf O O O O O O O O Hf Hf O O Hf O Hf O O Hf O Hf O Hf O O Hf O Hf O Hf Hf O Hf O O O Lu Nb O O O O O Lu Nb Nb O Lu Nb O O O Lu O O O O O O", "tags": "111000110111011110001100110111010010110011110001111000000001000001000001122112111111121221121221221122221211112111222112122222222112112122121122111111111111111111111111", "positions_angstrom": [[10.199, 3.202, 10.574], [3.134, 1.958, 11.814], [6.273, 2.544, 9.6], [8.991, 2.382, 6.13], [5.299, 9.043, 7.029], [9.316, 6.219, 5.044], [1.882, 2.791, 12.371], [9.549, 1.738, 10.91], [4.609, 7.704, 7.612], [9.639, 5.803, 12.76], [5.994, 2.675, 11.214], [1.895, 9.777, 9.613], [9.418, 9.768, 7.391], [8.556, 9.735, 13.588], [7.226, 5.369, 9.64], [3.113, 6.902, 11.133], [4.233, 5.193, 9.409], [3.86, 3.095, 7.917], [1.38, 1.75, 6.489], [6.755, 5.609, 5.036], [0.152, 1.093, 14.436], [4.707, 7.72, 9.215], [10.026, 8.776, 5.043], [5.055, 3.831, 5.777], [6.793, 3.974, 11.774], [8.514, 1.263, 9.796], [8.08, 2.36, 7.484], [4.41, 6.551, 10.305], [0.359, 4.632, 10.15], [8.259, 6.172, 11.981], [10.437, 7.407, 7.242], [6.514, 1.314, 11.911], [5.292, 5.45, 5.71], [2.692, 6.386, 6.061], [2.545, 0.664, 9.107], [8.342, 5.941, 8.67], [5.649, 6.374, 11.359], [9.808, 5.498, 9.286], [0.071, 2.704, 6.402], [8.96, 0.892, 5.425], [1.791, 4.378, 9.448], [1.127, 4.088, 16.281], [0.423, 5.526, 11.602], [0.666, 9.573, 10.625], [9.948, 10.167, 5.893], [8.339, 5.241, 7.229], [8.464, 3.611, 5.211], [7.356, 1.652, 8.755], [0.162, 0.574, 10.93], [0.987, 8.926, 12.08], [3.357, 0.566, 12.615], [4.161, 2.634, 6.395], [5.199, 0.071, 7.544], [8.218, 5.172, 5.61], [0.951, 0.298, 5.891], [2.693, 2.35, 5.723], [10.4, 7.28, 5.611], [2.547, 5.174, 7.154], [3.906, 0.121, 8.522], [10.151, 8.662, 9.739], [8.208, 7.57, 8.51], [5.4, 6.366, 7.077], [3.919, 6.022, 5.027], [6.625, 0.3, 8.252], [1.715, 1.569, 8.052], [2.799, 1.676, 10.285], [4.995, 1.237, 6.418], [9.597, 8.398, 8.241], [3.162, 4.442, 8.482], [3.12, 7.67, 6.955], [1.366, 6.71, 5.209], [6.988, 5.481, 11.238], [6.881, 8.299, 18.366], [0.884, 9.862, 24.092], [0.885, 6.364, 24.097], [5.722, 10.234, 14.066], [3.127, 4.562, 20.052], [0.882, 2.862, 24.093], [0.417, 9.715, 18.332], [4.424, 6.406, 20.416], [8.323, 1.063, 19.928], [1.952, 2.871, 20.038], [2.785, 6.143, 14.454], [1.938, 6.251, 19.88], [9.515, 4.41, 13.515], [3.289, 4.615, 22.083], [4.251, 6.753, 16.671], [8.538, 4.62, 22.082], [2.035, 8.113, 23.668], [4.482, 2.956, 20.421], [9.642, 9.839, 20.278], [8.542, 8.112, 22.083], [1.866, 9.781, 20.014], [2.031, 1.113, 23.665], [5.81, 1.115, 22.28], [0.391, 6.469, 18.629], [-0.551, 9.862, 22.563], [4.7, 6.364, 22.567], [3.035, 8.11, 19.922], [8.313, 8.099, 19.96], [8.535, 1.119, 22.08], [0.564, 4.615, 22.278], [8.575, 9.866, 24.031], [8.573, 2.867, 24.033], [1.756, 8.06, 18.025], [8.577, 6.364, 24.039], [4.073, 10.332, 16.456], [9.706, 6.514, 20.4], [0.27, 2.825, 13.434], [5.652, 6.442, 18.679], [5.814, 4.616, 22.277], [-0.19, 3.114, 16.656], [7.031, 9.856, 20.396], [4.361, 4.734, 18.54], [3.285, 1.114, 22.083], [6.136, 6.364, 24.096], [3.326, 9.865, 24.041], [-0.069, 9.796, 16.39], [3.772, 10.3, 14.383], [7.28, 1.115, 23.665], [9.724, 2.658, 20.38], [3.326, 6.362, 24.036], [7.285, 8.113, 23.667], [0.569, 8.114, 22.277], [2.031, 4.612, 23.667], [6.133, 2.866, 24.094], [5.816, 8.113, 22.279], [4.696, 2.865, 22.567], [6.135, 9.863, 24.093], [2.996, 1.005, 20.019], [4.476, 1.072, 18.692], [4.697, 9.863, 22.568], [1.833, 0.989, 18.152], [4.408, 9.886, 20.482], [-0.554, 2.865, 22.564], [7.179, 2.726, 19.899], [7.283, 4.615, 23.666], [0.56, 1.114, 22.276], [0.439, 2.7, 18.672], [-0.552, 6.365, 22.567], [7.677, 1.607, 14.97], [5.645, 3.112, 18.61], [3.291, 8.12, 22.086], [3.323, 2.864, 24.035], [10.286, 7.04, 13.598], [1.847, 6.978, 12.674], [3.425, 1.569, 16.797], [1.179, 5.737, 16.719], [4.924, 2.651, 16.78], [4.48, 8.313, 18.619], [9.048, 1.85, 12.437], [4.47, 2.883, 11.713], [8.328, 4.622, 19.893], [5.812, 9.861, 18.924], [7.324, 0.599, 13.498], [7.0, 0.673, 18.237], [0.053, 9.383, 14.112], [2.674, 7.082, 15.956], [6.829, 4.752, 18.241], [1.364, 3.904, 14.75], [2.415, 8.706, 14.699], [9.384, 1.206, 16.119], [2.161, 3.407, 17.364], [-0.318, 4.606, 18.692], [2.949, 1.552, 15.034], [7.094, 6.47, 20.108], [9.65, 8.042, 18.382], [9.7, 1.066, 18.337]]}, "run_times": ["melt and quench of 2 cells with the learned potential PET-MAD, 64 runs (168 atoms): 2,389 to 7,216 s each on 4 vCPUs (AMD EPYC, Intel Xeon).", "r²SCAN relaxation, 128 runs (168 atoms): 129 to 948 s each on 16 vCPUs (AMD EPYC, Intel Xeon).", "HSE06 single point, 4 runs (168 atoms): 418 to 875 s each on 16 vCPUs (AMD EPYC, Intel Xeon)."]}